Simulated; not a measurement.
{"fragment": "CH3CHCH2", "formula": "C3H6", "face": "C54-TiSi₂(111)", "about": "Part of a network of reactions for the thermal atomic layer deposition of TiSi2 on itself. The slab was cut from the crystal at rev-vdW-DF2's lattice (a = 4.805, b = 8.267, c = 8.541 Å), and is 6.9 Å thick, with its lowest 42% of atoms held and Si outermost. In rev-vdW-DF2 it had the lowest surface energy of 26 endings of 9 low-index faces that aren't polar, each in its smallest cell, at chemical potentials midway between those of the film's equilibria with its two neighbouring solids. In rev-vdW-DF2's tests of this slab with Cl, CO and an adatom, a finer k-mesh than the energies' moved an energy of adsorption by up to 0.01 eV (1.1%), a wider cell (where the site was the same) by 0.006 eV (0.5%), and more held layers by 0.04 eV (3.5%), where the percentages are of those energies' mean size. The film is taken to be this form of the crystal, though it may grow in another, or be amorphous.", "method": "Plane-wave PAW DFT. rev-vdW-DF2 made the structures and vibrations, from starts that learned potentials proposed, and r²SCAN+rVV10, optB88-vdW and RPBE are single points on those structures. optB88-vdW is close kin to rev-vdW-DF2, so their agreement shows little, and RPBE has no dispersion, so it binds large fragments too weakly. A star marks what is adsorbed. Each fragment is alone in its cell on a clean face, where a film that grows is crowded and rough. Energies are electronic, with no zero-point energy unless they say so. The slab is Ti24Si48, with its lowest 30 atoms held, in a cell of 1.36 nm² by 22.5 Å, with a dipole correction. Its k-mesh is 2×2 shifted for structures and 3×3 for energies, which are extrapolated from a Gaussian smearing of 0.2 eV. Each energy had a search for lower electronic states. rev-vdW-DF2's also tested for a magnet, and the other methods have spin only where it found one. Free molecules and solids were relaxed in rev-vdW-DF2 too, in cells and meshes of their own, and each method has one cutoff for them and the slab. Atoms count as bonded within 1.22 times the sum of their covalent radii plus 0.1 Å, and hollows of different stacking aren't told apart. Wavenumbers are with the slab held still, so by the reduced mass the stretch of a bond to one of its atoms is too low, by up to about half where that atom is much the lighter.", "search": "The learned potential PET-MAD relaxed 112 starts, which were made by docking it at random sites. It then tried 64 changes to the lowest. Another learned potential relaxed 144 more starts. DFT relaxed 5 of the proposed structures.", "known_errors": ["Against 9 binding energies of H, O and small molecules on Ru, Rh and Ir, derived from measurements, the mean absolute error was 0.33 eV (29% of the mean size) in rev-vdW-DF2, 0.49 (43%) in r²SCAN+rVV10, 0.33 (29%) in optB88-vdW and 0.29 (25%) in RPBE. In rev-vdW-DF2, all of them were too strong. RPBE's error is mostly that of NH₃ and two alkanes, which it binds too weakly or not at all. In rev-vdW-DF2, 7 differences between them of over 0.2 eV (0.61 on average) were 25% off, and 100% had the right sign. So rev-vdW-DF2 missed our pass mark (0.2 eV and 25%, with differences under 50% off and 85% right in sign). Trends between faces are barely tested. No measured case had a halogen, a precursor or a large ligand, or was on Mo or a compound.", "A random 75 early fragments were searched again, about three times as hard and from another seed. In rev-vdW-DF2 that found a state over 0.1 eV lower (3% of a mean formation energy) in 6 of them, by at most 0.8 eV. The larger ones among them had had about 50 to 65 starts on PET-MAD, where later ones have 112."], "adsorption_energy_eV": {"reaction": "CH3CHCH2(g) → CH3CHCH2*", "rev-vdW-DF2": -0.76, "r²SCAN+rVV10": -0.85, "optB88-vdW": -0.74, "RPBE": 0.1, "range": "0.95 eV, 155% of their mean size (0.11 eV without RPBE)", "signs": "differ, but only by RPBE's"}, "formation_energy_eV": {"reaction": "3 CH4(g) → CH3CHCH2* + 3 H2(g)", "rev-vdW-DF2": 2.07, "r²SCAN+rVV10": 2.32, "optB88-vdW": 2.06, "RPBE": 3.14, "range": "1.08 eV, 45% of their mean size (0.26 eV without RPBE)", "signs": "agree"}, "desorption": {"about": "Whole, by detailed balance with an ideal gas, assuming that every collision sticks with no barrier, on 15 sites a nm². It may react sooner. The adsorbate's atoms vibrate harmonically on a rigid slab, with imaginary modes and those under 50 cm⁻¹ raised to that, which understates the entropy of what is loosely bound.", "°C": [200, 300, 400], "rev-vdW-DF2_zero_point_change_on_adsorbing_eV": 0.03, "free_energy_of_adsorption_at_10_Pa_eV": {"rev-vdW-DF2": [0.6, 0.88, 1.16], "r²SCAN+rVV10": [0.51, 0.79, 1.07], "optB88-vdW": [0.62, 0.9, 1.18]}, "log10_rate_constant_per_s": {"rev-vdW-DF2": [10.5, 11.8, 12.7], "r²SCAN+rVV10": [9.5, 11.0, 12.0], "optB88-vdW": [10.7, 12.0, 12.8], "range": [1.2, 1.0, 0.8]}, "unbound_at_this_structure_or_too_weakly_bound_for_a_rate_in": ["RPBE"]}, "in_rev-vdW-DF2": {"bonded": "C to 1 Si and 1 Ti; C to 1 Si", "bonds_to_the_slab_Å": {"C1–Si(s)": [1.96], "C1–Ti(s)": [2.55], "C4–Si(s)": [1.99]}, "own_bonds_Å": {"C1–H2": 1.12, "C1–H3": 1.11, "C1–C4": 1.53, "C4–H5": 1.1, "C4–C6": 1.53, "C6–H7": 1.1, "C6–H8": 1.1, "C6–H9": 1.1}, "bader_charge_e": -1.18, "bader_charges_e": {"C1": -0.7, "H2": -0.02, "H3": 0.05, "C4": -0.52, "H5": 0.01, "C6": 0.02, "H7": -0.01, "H8": -0.01, "H9": 0.0}, "work_function_eV": {"clean": 4.68, "with_it": 4.33}, "d_band_centre_of_the_bonded_atoms_when_clean_eV": 1.13, "largest_move_of_a_slab_atom_Å": 0.45, "wavenumbers_cm-1": "94 131 213 244 264 396 437 554 660 842 928 944 1016 1051 1114 1144 1261 1351 1412 1429 1433 2688 2911 2915 2918 2969 3003", "poses_and_their_eV_above_it_on_the_structures_mesh": [["C to 1 Si and 1 Ti; C to 1 Si", 0.0], ["C to 1 Si and 1 Ti; C to 1 Si", 0.02], ["C to 1 Si; C to 1 Si and 1 Ti; H to 1 Ti", 0.02], ["C to 1 Si; C to 1 Si and 1 Ti; H to 1 Ti", 0.09]], "structure_Å": "C1 0.00 0.00 1.34; H2 -0.03 1.10 1.09; H3 -0.60 -0.03 2.27; C4 1.45 -0.46 1.54; H5 2.03 0.37 1.98; C6 1.54 -1.69 2.44; H7 1.10 -1.48 3.43; H8 1.00 -2.55 2.01; H9 2.58 -2.01 2.59; Ti(s) 0.45 0.89 -1.00; Si(s) -0.98 -1.11 0.05; Si(s) 2.26 -0.79 -0.25"}, "run_times": ["a search for a fragment's poses with the learned potential PET-MAD (81 atoms): 477 s on 16 vCPUs (AMD EPYC).", "relaxations with a learned potential, and not DFT (81 atoms): 19 s on one shared H100.", "rev-vdW-DF2 relaxation of a slab, 6 runs (72 to 81 atoms): 25 to 120 s each on 16 vCPUs (AMD EPYC).", "rev-vdW-DF2 single point on a slab, with a search for lower electronic states, 3 runs (72 to 81 atoms): 15 to 324 s each on 16 vCPUs (AMD EPYC).", "r²SCAN+rVV10 single point on a slab, with a search for lower electronic states, 2 runs (72 to 81 atoms): 68 to 178 s each on 16 vCPUs (AMD EPYC).", "optB88-vdW single point on a slab, with a search for lower electronic states, 2 runs (72 to 81 atoms): 23 to 42 s each on 16 vCPUs (AMD EPYC).", "RPBE single point on a slab, with a search for lower electronic states, 2 runs (72 to 81 atoms): 31 to 47 s each on 16 vCPUs (AMD EPYC).", "rev-vdW-DF2 force constants of an adsorbate by finite differences in the DFT code, 2 runs (81 atoms): 406 to 504 s each on 16 vCPUs (AMD EPYC)."]}